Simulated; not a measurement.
{"formula": "BiSnSbO6", "space_group": "P-31c", "property": "point defect", "of": {"defect": "O vacancy"}, "method": {"name": "r²SCAN supercell at one k-point, searched from several starting structures in PBEsol, corrected for its size, and set against HSE06's band edges", "program": "VASP 6.6.1, with our DFT code for the band edges and the permittivity, and pydefect 0.10.1 for the correction", "known_error": "Seven anion vacancies' levels were 0.6 eV from measured ones on average; formation energies were 0.5 eV off for Schottky and Frenkel pairs, nearly all in halides, and a like calculation of neutral oxygen vacancies was 0.8 eV off."}, "notes": ["Charges from +2 to −2 were calculated, in a supercell of 72 atoms whose images lie 9.9 Å apart. There, at one mean-value k-point, away from Γ, VASP relaxed eleven defect structures with PBEsol, and then, with r²SCAN, the best at each charge that the defect held. A relaxation stops, often at its first step in the second functional, once it is predicted to gain under 4 meV more in the first or 8 meV in the second, and that gain is counted. One that runs out of steps may have up to 50 meV left. The size correction (after Kumagai and Oba) uses a static permittivity of 23 to 24 by axis.", "In such a compound of Bi, HSE06's gap may be too wide as well as too narrow, and the levels' depths err with it. The edges' error also passes into the formation energies of charged states, and of those with a shallow or localised carrier.", "The remaining notes are on the crystal's structure and ground state.", "With spin–orbit coupling a gap in r²SCAN is usually too narrow, so it needn't be nearer the real one than the gap without."], "values": {"host_band_gap_eV": 3.44, "stable_charges": [2, 0, -2], "further_charges_may_be_stable": true, "transition_levels": [{"charges": "+2/0", "above_valence_band_eV": 1.55, "below_conduction_band_eV": 1.89}, {"charges": "0/-2", "above_valence_band_eV": 3.03, "below_conduction_band_eV": 0.42}], "formation_energy_with_fermi_level_at_valence_band_top_eV": {"+2": -1.47, "+1": 0.24, "0": 1.64, "-1": 4.72, "-2": 7.69}, "formation_energy_with_fermi_level_in_mid_gap_eV": 1.64, "growth_for_these_energies": {"favours_the_defect": "most", "chemical_potentials_from_elements_at_0_K_eV": {"O": -2.2}, "in_equilibrium_with": ["the phases into which the crystal would decompose, in its place", "solid SnO₂ from the Materials Project", "solid BiSbO₄ from the Materials Project", "solid Sb₂O₃ from the Materials Project", "solid Bi₂Sn₂O₇ from OQMD"]}, "opposite_growth": {"chemical_potentials_from_elements_at_0_K_eV": {"O": -1.1}, "in_equilibrium_with": ["the phases into which the crystal would decompose, in its place", "O₂ gas at 1000 K and 1 bar"], "adds_to_formation_energy_eV": 1.1}, "capture_of_a_carrier": {"charge_before": 2, "captures": "electron", "zero_phonon_line_eV": 1.74, "relaxation_energy_eV": 1.27, "mean_phonon_energy_meV": 39, "huang_rhys_factor": 32.7, "classical_barrier_to_nonradiative_capture_eV": 0.04, "emission_peak_if_radiative_eV": null, "emission_width_at_300_K_eV": null}}, "structure": {"cell": {"a": 5.359, "c": 9.925}, "sites": [["Bi", "2b", 0, 0, 0], ["Sn", "2c", "1/3", "2/3", 0.25], ["Sb", "2d", "2/3", "1/3", 0.25], ["O", "12i", 0.0104, 0.3699, 0.6395]], "relaxed_in": "r²SCAN", "starting_structure": "a calculated one from the Alexandria database"}, "ground_state": {"method": "r²SCAN", "program": "our DFT code", "energy_above_hull_meV_per_atom": 29, "magnetic_order": "none"}, "notes_on_the_results": {"notes": ["Aligned by the mean electrostatic potential, HSE06's valence-band top lies 0.48 eV below r²SCAN's, and its conduction-band bottom 0.21 eV above r²SCAN's, whose gap is 2.75 eV with the supercell's settings. These values leave out spin–orbit coupling, which narrows the ground state's gap by 0.38 eV. Unless it is said below, a deep level stays put while those edges move, so its depth changes by that edge's shift.", "The level (+2/0) takes more than one electron at once (negative U), and there the charge +1 lies 0.15 eV higher. The level (0/−2) takes more than one electron at once, but there the charge −1 lies 0.06 eV higher, so near that a negative U isn't shown.", "At a charge of +2, its nearest Sb (at first 1.99 Å away) moves about 0.25 Å outwards, its nearest Sn (at first 2.07 Å away) moves about 0.25 Å outwards, and its nearest Bi (at first 2.40 Å away) moves about 0.15 Å outwards. At a charge of 0, its nearest Sb (at first 1.99 Å away) moves about 0.2 Å inwards, its nearest Sn (at first 2.07 Å away) moves about 0.1 Å outwards, and its nearest Bi (at first 2.40 Å away) moves about 0.1 Å outwards. At a charge of −2, its nearest Sb (at first 1.99 Å away) moves about 0.1 Å inwards, its nearest Sn (at first 2.07 Å away) moves about 0.3 Å inwards, and its nearest Bi (at first 2.40 Å away) moves about 0.05 Å outwards.", "These energies put the crystal 29 meV per atom above its competing phases of other formulas, which is within the functional's error, so it is taken as level with them, which narrows the chemical potentials' range or fixes them.", "At a charge of +2 the defect can capture an electron from the conduction-band bottom, which frees 1.74 eV. The atoms then move, by 4.5 amu^½ Å in mass-weighted distance, and give 1.27 eV to phonons, so the emission peaks at 0.47 eV. Of that relaxation, 0.30 eV is the correction for the cell's size, mostly for the ions' polarisation beyond it. The motion and its forces are only those within the cell. By the forces that set off that motion, the phonons' mean energy is 39 meV, and so the Huang–Rhys factor is 33. That makes the band 0.52 eV wide at half its height in the cold, and 0.66 eV at 300 K. The two states' parabolas cross 0.04 eV up, which is the classical barrier to capture without light. Any error in HSE06's gap passes into these energies. This capture is at the level (+2/+1), 1.71 eV above the valence-band top and 1.74 eV below the conduction-band bottom. That isn't among the levels above, since the state at a charge of +1 misses being stable by 0.15 eV where it comes nearest. In that state, with one unpaired electron and 76% of the atoms' spin on one Sb and four O, its nearest Sb (at first 1.99 Å away) moves by under 0.05 Å on average, its nearest Sn (at first 2.07 Å away) moves about 0.2 Å outwards, and its nearest Bi (at first 2.40 Å away) moves about 0.1 Å outwards. Stiff modes rule the phonons' mean energy, so the Huang–Rhys factor is a lower bound. By these energies so much of what the capture frees goes to phonons that it would hardly give light, so its peak and width are only for information. In our tests in GaN, this method's emission peaks were 0.15 to 0.9 eV too low.", "O₂ is taken as no richer than at 1000 K and 1 bar, and all else is at 0 K. With the Fermi level less than 0.73 eV above the valence-band top its energy is below zero, so it would form until it had pushed the Fermi level back.", "The remaining notes are on the crystal's structure and ground state.", "Without spin–orbit coupling, a wide gap in r²SCAN of an oxide of Bi is typically within about 10% of the measured edge of absorption."]}, "run_times": {"this_property": ["Our DFT code, r²SCAN single point (18 atoms, 48 k-points): 13 s on 4 vCPUs (AMD EPYC).", "Our DFT code, HSE06 single point (18 atoms, 48 k-points): 42 s on 16 vCPUs (AMD EPYC).", "Our DFT code, r²SCAN single point with band energies (18 atoms, 75 k-points, bands at 4 k-points): 10 s on 4 vCPUs (AMD EPYC).", "Our DFT code, r²SCAN DFPT Γ-point phonons, permittivity and Born charges with their ground state (18 atoms, 48 k-points, further k-points of its own for the field's response): 47 s on 16 vCPUs (AMD EPYC).", "pydefect, finite-size charge corrections, 15 runs: 2 to 3 s each on 4 vCPUs, summing to 38 s.", "Its runs, timed or not, include those on the perfect crystal, and any on an element, but not those behind its hull of competing phases."]}}